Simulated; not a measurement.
{"formula": "CsTlRuO4", "space_group": "I-4", "property": "Mössbauer parameters", "of": {"nucleus": "99Ru"}, "method": {"name": "r²SCAN+rVV10", "program": "dft", "known_error": "In our tests its isomer shifts missed 11 measured ones by 0.06 mm/s on average, of a range of 1.9."}, "notes": ["The parameters are for atoms at rest. Velocities are for the γ ray of 89.4 keV. The coupling is eQVzz, for the excited level's tabulated quadrupole moment Q of +231 mb (Stone, IAEA, INDC(NDS)-0833, 2021).", "The hyperfine field rests on the calculated magnetic order, leaves out its orbital and dipolar parts, which can be as large, and isn't given as a value. In our tests on two oxides, with parallel spins, it was 0.9 and 2.9 times the measured one.", "The isomer shift is against Ru metal, from the density at the nucleus by a straight line that is fitted to the measured shifts of 11 sites. Four of those are complex ions, which we calculated in salts of our own choice. We haven't compared this nucleus's calculated couplings with measured ones.", "Spin–orbit coupling is left out, which can move the gradients at and beside Tl. In our tests it moved some heavy elements' by next to nothing, and Bi's in Bi₂Se₃ by over half.", "The gradients are those of the magnetic state, whose order, uneven filling of the orbitals or slight distortion can give a site a gradient or an asymmetry that the structure's symmetry forbids.", "The gradient at Ru depends on how its open d shell is filled, which spin–orbit coupling, left out here, can change. In our tests on four salts of Fe with nearly degenerate d orbitals, the splittings were mostly 1.6 to 3 times too large.", "The remaining notes are on the crystal's structure and ground state.", "Without a U, the gap in r²SCAN+rVV10 of a compound with moments on an open d shell can be several times too narrow.", "With spin–orbit coupling a gap in r²SCAN+rVV10 is usually too narrow, so it needn't be nearer the real one than the gap without.", "The magnetic orders were compared without spin–orbit coupling, which is strong on Ru, and can change which is lowest.", "r²SCAN+rVV10 can choose the wrong magnetic order, or give one to a crystal that really has none."], "values": {"sites": {"Ru": {"isomer_shift_mm_per_s": 0.44, "quadrupole_coupling_mm_per_s": 0.23, "Vzz_1e21_V_per_m2": 2.93, "asymmetry": 0, "Vzz_axis": "along c", "contact_hyperfine_field_T": null}}}, "structure": {"cell": {"a": 6.739, "c": 8.527}, "sites": [["Cs", "2a", 0, 0, 0], ["Tl", "2b", 0, 0, 0.5], ["Ru", "2c", 0, 0.5, 0.25], ["O", "8g", 0.1299, 0.3241, 0.3655]], "relaxed_in": "r²SCAN+rVV10", "starting_structure": "a calculated one from the Alexandria database"}, "ground_state": {"method": "r²SCAN+rVV10", "program": "dft", "energy_above_hull_meV_per_atom": 177, "magnetic_order": "antiferromagnetic"}, "notes_on_the_results": {"notes": ["At Ru the calculation gives a contact hyperfine field of size 28.8 T.", "By Löwdin's projections, Ru's d orbitals hold 5.99 electrons, and dxy + dx²−y² − (dxz + dyz)/2 − dz² is +0.01, with z along the axis of Vzz. These counts move charge from anions to cations, so they compare only between sites with like neighbours, and to about 0.03 electron. A positive imbalance makes Vzz more positive, but uneven p orbitals, which aren't counted, often outweigh it."]}, "run_times": {"this_property": ["r²SCAN+rVV10 single point with electric field gradients (14 atoms, 96 k-points, spin-polarised): 20 s on 16 vCPUs (Intel Xeon).", "r²SCAN+rVV10 single point (14 atoms, 96 k-points, spin-polarised): 10 s on 16 vCPUs (AMD EPYC).", "Together these used 8.0 vCPU-minutes."]}}